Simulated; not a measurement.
{"formula": "LaZn5", "space_group": "P6/mmm", "property": "surface energy and work function", "of": {"face": "(1 0 -1 0)", "terminations": ["half a plane of Zn, with 2 Zn at 0.78 Å beneath it as cut", "half a plane of Zn, with LaZn at 1.57 Å beneath it as cut"]}, "method": {"name": "r²SCAN on a slab", "program": "dft", "known_error": "In our r²SCAN tests, work functions were 0.2 eV too low on average and up to 0.7 (37 faces of 16 crystals), and five elements' mean surface energies within 21% of measurement; compounds' are untested."}, "notes": ["The surface stress is rough: in our test on one face of a metal, it went from 0.8 to 1.9 N/m with the mesh and the thickness.", "The cut leaves half of one plane on each side, and a face that ends in a whole plane can have very different values.", "The cut breaks 28.5 La–Zn (3.13 to 3.43 Å) and 28.5 Zn–Zn (2.62 to 3.13 Å) bonds per nm², for the two new faces together.", "The slab's two sides differ, so its energy and stress are their means, and any pair of numbers is in the order of the terminations.", "The slab is bare and stoichiometric. A learned potential (PET-OMat) chose its cut and starting positions, from which r²SCAN relaxed it, with its middle held. A reconstruction may have been missed, and no other thickness was tried."], "caution": "The crystal's structure or ground state is in some doubt; see the notes after the results.", "values": {"mean_surface_energy_J_per_m2": 1.2, "work_function_eV": [4.25, 3.67], "mean_tensile_surface_stress_averaged_over_directions_N_per_m": 1.0, "outer_atoms_move_out_from_slab_middle_A": [{"Zn": -0.2}, {"Zn": -0.2}]}, "structure": {"cell": {"a": 5.423, "c": 4.205}, "sites": [["La", "1a", 0, 0, 0], ["Zn", "2c", "1/3", "2/3", 0], ["Zn", "3g", 0.5, 0, 0.5]], "relaxed_in": "r²SCAN", "starting_structure": "a measured one from the Crystallography Open Database", "slab": {"atoms": 36, "thickness_A": 14.1, "surface_cell": {"a": 6.86, "b": 6.86, "gamma": 75.6}}}, "ground_state": {"method": "r²SCAN", "program": "dft", "energy_above_hull_meV_per_atom": 1, "magnetic_order": "none"}, "notes_on_the_results": {"notes": ["Another cut of this face gives 1.12 J/m², as the mean of its two sides.", "The remaining notes are on the crystal's structure and ground state.", "Learned potentials relaxed some other structures of this formula and put them higher, and DFT didn't calculate them, so one may still be lower."]}, "run_times": {"this_property": ["The learned potential PET-OMat, first guess at the structure, which DFT may not use (6 atoms): 7 s on 4 vCPUs (AMD EPYC).", "The learned potential PET-OMat, screening and relaxations of candidate slabs, 3 runs (at most 112 atoms): from 48 s (1 face) to 3.2 min (12 faces) on 16 vCPUs (AMD EPYC), summing to 4.9 min.", "r²SCAN relaxation in a fixed cell, 6 runs (cell with vacuum): from 23 s (24 atoms, 49 k-points, 4 steps) to 3.4 min (60 atoms, 24 k-points, 5 steps) on 16 vCPUs (AMD EPYC), summing to 8.7 min.", "r²SCAN single point, 8 runs: from 17 s (24 atoms, 100 k-points, cell with vacuum) to 8.9 min (60 atoms, 48 k-points, cell with vacuum) on 16 vCPUs (AMD EPYC), summing to 17 min.", "r²SCAN single point, 3 runs (6 atoms): from 15 s (1,600 k-points) to 45 s (2,100 k-points) on 4 vCPUs (AMD EPYC), summing to 93 s.", "Together these used 8.2 vCPU-hours.", "These runs were for 6 cuts of its faces together."]}}